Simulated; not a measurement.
{"material": "BaTiO₃/NaTa₀.₇₅Nb₀.₂₅O₃ on BaTiO₃(001)", "family": "junctions of perovskite oxides", "design": {"substrate": "BaTiO3", "face": "001", "first": "BaTiO3", "second": "NaTa0.75Nb0.25O3"}, "junction": "BaTiO₃/NaTa₀.₇₅Nb₀.₂₅O₃ on BaTiO₃(001)", "structure": "perovskite", "substrate": "BaTiO₃", "face": "(001)", "method": {"program": "dft", "version": "0.2.0 for most permittivities and relaxations of superlattices", "settings": "PAW at 520 eV. Each layer is relaxed in r²SCAN as a strained bulk crystal. Its band edges are those of a dielectric-dependent hybrid, which is PBE0 with its share of exact exchange set once to the inverse of the layer's electronic permittivity in r²SCAN. r²SCAN adds the shifts from a finer k-mesh and from spin–orbit coupling. The potentials at the atoms of an r²SCAN superlattice line up the two layers, whose middles are held while the interfaces relax, and the barriers are the mean of its two interfaces'."}, "check_against_measurements": {"summary": "The barrier for holes was compared with five measured junctions (Schafranek et al., 2011; Treske et al., 2015; Baniecki et al., 2017; Kim et al., 2019; Hoffmann et al., 2026), which are too few for a verdict. Two of the five are photoemission values that their authors think 0.3 and 0.4 eV too small, and two more junctions were left out since laboratories disagree. Its mean error was 0.58 eV in a value, more than the measured values' mean size of 0.34 eV, and 0.43 eV in a change between two junctions, which beats predicting no change (0.73 eV) only through one of the five. Two barriers calculated as 1.1 eV were measured as 0.16 and 0.30 eV, and one calculated as −0.54 eV as 0.15 eV. HSE06, which hadn't been chosen beforehand, did better on the same five, with 0.37 eV in a value and 0.16 eV in a change. The barrier for electrons did worse than predicting no change, with a mean error of 1.2 eV on six junctions, whose values were derived from valence offsets and gaps, or from tunnelling fits that their authors call underestimates (Kim et al., 2017 and 2019; Cho et al., 2021). Alloys and the gaps are unchecked.", "properties": {"barrier for holes": {"bar": "missed, with too few cases, an error in a change of 0.43 eV, against a bar of 0.35 and 0.73 for predicting no change, and an error in a value of 0.58 eV, against a bar of 0.17", "least_change_taken_as_resolved": "0.75 eV"}}, "failed": {"barrier for electrons": "an error in a change of 0.83 eV, against a bar of 0.13 and 0.27 for predicting no change"}}, "warnings": "An alloy is one small ordered cell, the interfaces are undoped, and the atoms don't vibrate. Whether a layer could be grown, or would relax its strain, separate or take another structure, is untested. Each bulk layer keeps a centre of inversion, so a ferroelectric is calculated unpolarised. The superlattice's free planes can polarise. In five junctions with a titanate, barring their moves in the plane changed the r²SCAN line-up by up to 0.05 eV. Relaxed in the DFT code's r²SCAN, eleven alloys' lattice constants lay from 0.1% below to 0.8% above the interpolated ones, so an alloy's strains can be out by that much. Two B cations in equal amounts are in rock-salt order, whose gap may be far from a random alloy's. The layers share an AO plane at one interface and a BO₂ plane at the other, and the barriers are the mean of the two. Those planes leave no charge even where the cations' valences differ, so any electron gas is left out.", "definitions": "The barrier for electrons is the second layer's conduction edge less the first's, and that for holes is the first's valence edge less the second's. Of the four methods, the last is the result, and the only one that the check against measurements speaks of. The substrate only sets the lattice in the plane. Strain is positive under tension, against a lattice that in an alloy is interpolated linearly between calculated ones.", "barriers_from_the_first_layer_into_the_second_eV": {"r²SCAN": {"electrons": 0.127, "holes": 0.129}, "HSE06": {"electrons": 0.043, "holes": 0.088}, "dielectric-dependent hybrid": {"electrons": 0.18, "holes": 0.294}, "that hybrid with spin–orbit coupling": {"electrons": 0.164, "holes": 0.305}}, "calculated_alignment": "straddling (type I)", "layers": [{"material": "BaTiO₃", "is_an_ordered_model_of_an_alloy": false, "strains_along_the_cell_vectors_in_the_plane_percent": [0.0, 0.0], "principal_strains_in_the_plane_percent": [0.0, 0.0], "strain_along_the_growth_percent": -0.01, "mean_bonds_A": {"Ti–O": 1.997}, "mean_B_O_B_angles_degrees": {"in the plane": 180.0, "across the plane": 180.0}, "electronic_permittivity_r2scan": 6.04, "share_of_exact_exchange": 0.165, "orbitals_of_the_edges_r2scan": {"valence": {"O 2p": 1.0}, "conduction": {"Ti 3d": 1.0}}, "gap_eV": {"r²SCAN": 2.173, "HSE06": 3.222, "dielectric-dependent hybrid": 3.203, "that hybrid with spin–orbit coupling": 3.187}, "structure_before_relaxing_A": {"symbols": ["O", "O", "O", "O", "O", "O", "O", "O", "O", "O", "O", "O", "Ti", "Ti", "Ti", "Ti", "Ba", "Ba", "Ba", "Ba"], "cell": [[5.649, 0.0, 0.0], [0.0, 5.649, 0.0], [0.0, 0.0, 7.988]], "positions": [[1.271025, 1.553475, -0.199722], [4.095525, 1.271025, 0.199722], [1.553475, 4.377975, -0.199722], [4.377975, 4.095525, 0.199722], [0.282418, 0.0, 1.997], [2.542082, 2.8245, 1.997], [1.271025, 1.553475, 4.193722], [4.095525, 1.271025, 3.794278], [1.553475, 4.377975, 4.193722], [4.377975, 4.095525, 3.794278], [-0.282418, 0.0, 5.991], [3.106918, 2.8245, 5.991], [0.0, 0.0, 0.0], [2.8245, 2.8245, 0.0], [0.0, 0.0, 3.994], [2.8245, 2.8245, 3.994], [2.8245, 0.0, 1.997], [0.0, 2.8245, 1.997], [2.8245, 0.0, 5.991], [0.0, 2.8245, 5.991]]}, "structure_after_relaxing_A": {"symbols": ["O", "O", "O", "O", "O", "O", "O", "O", "O", "O", "O", "O", "Ti", "Ti", "Ti", "Ti", "Ba", "Ba", "Ba", "Ba"], "cell": [[5.649, 0.0, 0.0], [0.0, 5.649, 0.0], [0.0, 0.0, 7.987592]], "positions": [[1.412402, 1.412211, 7.987475], [4.236902, 1.412289, 0.000116], [1.412098, 4.236711, 7.987475], [4.236598, 4.236789, 0.000116], [0.000198, -4.3e-05, 1.996898], [2.824302, 2.824457, 1.996898], [1.412402, 1.412211, 3.993912], [4.236902, 1.412289, 3.99368], [1.412098, 4.236711, 3.993912], [4.236598, 4.236789, 3.99368], [5.648802, 4.3e-05, 5.990694], [2.824698, 2.824543, 5.990694], [0.0, 0.0, -0.0], [2.8245, 2.8245, -0.0], [-0.0, 0.0, 3.993796], [2.8245, 2.8245, 3.993796], [2.824537, -9e-06, 1.996898], [-3.7e-05, 2.824491, 1.996898], [2.824463, 9e-06, 5.990694], [3.7e-05, 2.824509, 5.990694]]}}, {"material": "NaTa₀.₇₅Nb₀.₂₅O₃", "is_an_ordered_model_of_an_alloy": true, "strains_along_the_cell_vectors_in_the_plane_percent": [2.88, 2.88], "principal_strains_in_the_plane_percent": [2.88, 2.88], "strain_along_the_growth_percent": -0.5, "mean_bonds_A": {"Ta–O": 1.998, "Nb–O": 2.0}, "mean_B_O_B_angles_degrees": {"in the plane": 165.2, "across the plane": 157.9}, "electronic_permittivity_r2scan": 4.97, "share_of_exact_exchange": 0.201, "orbitals_of_the_edges_r2scan": {"valence": {"O 2p": 0.999}, "conduction": {"O 2p": 0.02, "Ta 5d": 0.405, "Nb 4d": 0.572}}, "gap_eV": {"r²SCAN": 2.428, "HSE06": 3.353, "dielectric-dependent hybrid": 3.678, "that hybrid with spin–orbit coupling": 3.656}, "structure_before_relaxing_A": {"symbols": ["O", "O", "O", "O", "O", "O", "O", "O", "O", "O", "O", "O", "Ta", "Ta", "Ta", "Nb", "Na", "Na", "Na", "Na"], "cell": [[5.649, 0.0, 0.0], [0.0, 5.649, 0.0], [0.0, 0.0, 7.633951]], "positions": [[1.271025, 1.553475, -0.19086], [4.095525, 1.271025, 0.19086], [1.553475, 4.377975, -0.19086], [4.377975, 4.095525, 0.19086], [0.282434, 0.0, 1.908488], [2.542066, 2.8245, 1.908488], [1.271025, 1.553475, 4.007835], [4.095525, 1.271025, 3.626116], [1.553475, 4.377975, 4.007835], [4.377975, 4.095525, 3.626116], [-0.282434, 0.0, 5.725463], [3.106934, 2.8245, 5.725463], [0.0, 0.0, 0.0], [2.8245, 2.8245, 0.0], [0.0, 0.0, 3.816976], [2.8245, 2.8245, 3.816976], [2.8245, 0.0, 1.908488], [0.0, 2.8245, 1.908488], [2.8245, 0.0, 5.725463], [0.0, 2.8245, 5.725463]]}, "structure_after_relaxing_A": {"symbols": ["O", "O", "O", "O", "O", "O", "O", "O", "O", "O", "O", "O", "Ta", "Ta", "Ta", "Nb", "Na", "Na", "Na", "Na"], "cell": [[5.649, 0.0, 0.0], [0.0, 5.649, 0.0], [-0.000949, -2e-05, 7.726322]], "positions": [[1.411912, 1.412246, 7.468105], [4.23688, 1.412998, 0.258258], [1.411171, 4.235983, 7.468064], [4.236139, 4.236734, 0.258217], [0.376885, -0.000476, 1.930808], [2.447831, 2.824395, 1.932128], [1.410053, 1.40996, 4.121913], [4.238396, 1.410338, 3.604293], [1.409655, 4.238642, 4.122029], [4.237998, 4.239021, 3.604409], [5.271166, 0.000456, 5.795514], [3.20022, 2.824585, 5.794194], [0.0, -0.0, -0.0], [2.8245, 2.8245, -0.0], [-0.000475, -1e-05, 3.863161], [2.824025, 2.82449, 3.863161], [2.862732, 0.000161, 1.934779], [-0.041852, 2.824795, 1.936377], [2.785319, -0.00018, 5.791543], [0.040903, 2.824186, 5.789945]]}}], "superlattice": {"thicknesses_A": {"BaTiO₃": 22.0, "NaTa₀.₇₅Nb₀.₂₅O₃": 25.1}, "atoms_held": [1, 3, 6, 8, 11, 14, 17, 20, 23, 26, 29, 31, 34, 36, 39, 42, 45, 48, 51, 53, 56, 59, 63, 66, 70, 73, 76, 79, 82, 85, 89, 92, 95, 98, 102, 105, 108, 111, 115, 118], "structure_before_relaxing_A": {"symbols": ["O", "O", "O", "O", "O", "O", "O", "O", "O", "O", "O", "O", "O", "O", "O", "O", "O", "O", "O", "O", "O", "O", "O", "O", "O", "O", "O", "O", "O", "O", "O", "O", "O", "Ti", "Ti", "Ti", "Ti", "Ti", "Ti", "Ti", "Ti", "Ti", "Ti", "Ti", "Ba", "Ba", "Ba", "Ba", "Ba", "Ba", "Ba", "Ba", "Ba", "Ba", "Ba", "O", "O", "O", "O", "O", "O", "O", "O", "O", "O", "O", "O", "O", "O", "O", "O", "O", "O", "O", "O", "O", "O", "O", "O", "O", "O", "O", "O", "O", "O", "O", "O", "O", "O", "O", "O", "O", "O", "O", "Ta", "Ta", "Ta", "Ta", "Ta", "Ta", "Ta", "Ta", "Ta", "Ta", "Nb", "Nb", "Nb", "Na", "Na", "Na", "Na", "Na", "Na", "Na", "Na", "Na", "Na", "Na", "Na", "Na"], "cell": [[5.649, 0.0, 0.0], [0.0, 5.649, 0.0], [-0.003084, -6.5e-05, 47.076424]], "positions": [[1.409318, 1.412146, 47.076308], [1.412402, 1.412211, 7.987475], [1.412402, 1.412211, 15.975067], [4.236902, 1.412289, 7.987708], [4.236902, 1.412289, 15.9753], [1.409014, 4.236646, 47.076308], [1.412098, 4.236711, 7.987475], [1.412098, 4.236711, 15.975067], [4.236598, 4.236789, 7.987708], [4.236598, 4.236789, 15.9753], [0.000198, 5.648957, 1.996898], [0.000198, 5.648957, 9.98449], [0.000198, 5.648957, 17.972082], [2.824302, 2.824457, 1.996898], [2.824302, 2.824457, 9.98449], [2.824302, 2.824457, 17.972082], [1.412402, 1.412211, 3.993912], [1.412402, 1.412211, 11.981504], [1.412402, 1.412211, 19.969096], [4.236902, 1.412289, 3.99368], [4.236902, 1.412289, 11.981272], [4.236902, 1.412289, 19.968864], [1.412098, 4.236711, 3.993912], [1.412098, 4.236711, 11.981504], [1.412098, 4.236711, 19.969096], [4.236598, 4.236789, 3.99368], [4.236598, 4.236789, 11.981272], [4.236598, 4.236789, 19.968864], [-0.000198, 4.3e-05, 5.990694], [-0.000198, 4.3e-05, 13.978286], [2.824698, 2.824543, 5.990694], [2.824698, 2.824543, 13.978286], [2.824698, 2.824543, 21.965878], [-0.0, -0.0, 0.0], [-0.0, -0.0, 7.987592], [-0.0, -0.0, 15.975184], [2.8245, 2.8245, 7.987592], [2.8245, 2.8245, 15.975184], [-0.0, -0.0, 3.993796], [-0.0, -0.0, 11.981388], [-0.0, -0.0, 19.96898], [2.8245, 2.8245, 3.993796], [2.8245, 2.8245, 11.981388], [2.8245, 2.8245, 19.96898], [2.824537, 5.648991, 1.996898], [2.824537, -9e-06, 9.98449], [2.824537, -9e-06, 17.972082], [-3.7e-05, 2.824491, 1.996898], [-3.7e-05, 2.824491, 9.98449], [-3.7e-05, 2.824491, 17.972082], [2.824463, 9e-06, 5.990694], [2.824463, 9e-06, 13.978286], [3.7e-05, 2.824509, 5.990694], [3.7e-05, 2.824509, 13.978286], [3.7e-05, 2.824509, 21.965878], [1.412624, 1.412261, 23.639242], [1.411675, 1.412241, 31.365564], [1.410726, 1.412221, 39.091886], [4.236643, 1.412993, 24.155716], [4.235694, 1.412973, 31.882038], [4.234745, 1.412953, 39.60836], [4.23688, 1.412998, 0.258258], [1.411883, 4.235998, 23.639201], [1.410934, 4.235978, 31.365522], [1.409985, 4.235958, 39.091844], [4.235902, 4.236729, 24.155676], [4.234953, 4.236709, 31.881997], [4.234004, 4.236689, 39.608319], [4.236139, 4.236734, 0.258217], [0.376648, 5.648519, 25.828266], [0.375699, 5.648499, 33.554588], [0.37475, 5.648479, 41.280911], [2.447594, 2.82439, 25.829586], [2.446645, 2.82437, 33.555908], [2.445696, 2.82435, 41.28223], [1.409816, 1.409955, 28.019372], [1.408867, 1.409935, 35.745694], [1.407918, 1.409915, 43.472016], [4.238159, 1.410333, 27.501752], [4.23721, 1.410313, 35.228074], [4.236261, 1.410293, 42.954396], [1.409418, 4.238637, 28.019488], [1.408469, 4.238617, 35.74581], [1.40752, 4.238597, 43.472132], [4.237761, 4.239016, 27.501868], [4.236812, 4.238996, 35.22819], [4.235863, 4.238976, 42.954512], [5.271878, 0.000471, 21.96665], [5.270929, 0.000451, 29.692973], [5.26998, 0.000431, 37.419294], [5.269031, 0.000411, 45.145616], [3.199983, 2.82458, 29.691652], [3.199034, 2.82456, 37.417974], [3.198085, 2.82454, 45.144296], [-0.000237, -5e-06, 23.897458], [-0.001186, -2.5e-05, 31.62378], [-0.002135, -4.5e-05, 39.350102], [2.824263, 2.824495, 23.897458], [2.823314, 2.824475, 31.62378], [2.822365, 2.824455, 39.350102], [2.8245, 2.8245, 0.0], [-0.000712, -1.5e-05, 27.760619], [-0.001661, -3.5e-05, 35.486942], [-0.00261, -5.5e-05, 43.213264], [2.823788, 2.824485, 27.760619], [2.822839, 2.824465, 35.486942], [2.82189, 2.824445, 43.213264], [2.862495, 0.000156, 25.832237], [2.861546, 0.000136, 33.55856], [2.860597, 0.000116, 41.284882], [5.606911, 2.82479, 25.833836], [5.605962, 2.82477, 33.560158], [5.605013, 2.82475, 41.28648], [2.786031, 5.648835, 21.96268], [2.785082, 5.648815, 29.689002], [2.784133, 5.648795, 37.415324], [2.783184, 5.648775, 45.141645], [0.040666, 2.824181, 29.687404], [0.039717, 2.824161, 37.413726], [0.038768, 2.824141, 45.140048]]}, "structure_after_relaxing_A": {"symbols": ["O", "O", "O", "O", "O", "O", "O", "O", "O", "O", "O", "O", "O", "O", "O", "O", "O", "O", "O", "O", "O", "O", "O", "O", "O", "O", "O", "O", "O", "O", "O", "O", "O", "Ti", "Ti", "Ti", "Ti", "Ti", "Ti", "Ti", "Ti", "Ti", "Ti", "Ti", "Ba", "Ba", "Ba", "Ba", "Ba", "Ba", "Ba", "Ba", "Ba", "Ba", "Ba", "O", "O", "O", "O", "O", "O", "O", "O", "O", "O", "O", "O", "O", "O", "O", "O", "O", "O", "O", "O", "O", "O", "O", "O", "O", "O", "O", "O", "O", "O", "O", "O", "O", "O", "O", "O", "O", "O", "O", "Ta", "Ta", "Ta", "Ta", "Ta", "Ta", "Ta", "Ta", "Ta", "Ta", "Nb", "Nb", "Nb", "Na", "Na", "Na", "Na", "Na", "Na", "Na", "Na", "Na", "Na", "Na", "Na", "Na"], "cell": [[5.649, 0.0, 0.0], [0.0, 5.649, 0.0], [-0.003084, -6.5e-05, 47.076424]], "positions": [[1.441836, 1.416683, 46.966512], [1.412402, 1.412211, 7.987475], [1.469203, 1.430146, 15.969199], [4.236902, 1.412289, 7.987708], [4.295649, 1.393177, 15.978893], [1.441532, 4.232109, 46.966512], [1.412098, 4.236711, 7.987475], [1.468899, 4.218776, 15.969199], [4.236598, 4.236789, 7.987708], [4.295345, 4.255901, 15.978893], [0.034766, 5.648957, 2.034356], [0.000198, 5.648957, 9.98449], [0.018849, 5.648957, 17.973296], [2.773098, 2.824457, 1.974364], [2.824302, 2.824457, 9.98449], [2.808974, 2.824457, 17.964345], [1.363559, 1.398287, 4.014542], [1.412402, 1.412211, 11.981504], [1.361337, 1.384516, 19.99451], [4.174847, 1.437872, 3.985083], [4.236902, 1.412289, 11.981272], [4.186474, 1.439321, 19.931421], [1.363255, 4.250635, 4.014542], [1.412098, 4.236711, 11.981504], [1.361033, 4.264406, 19.99451], [4.174543, 4.211206, 3.985083], [4.236598, 4.236789, 11.981272], [4.18617, 4.209757, 19.931421], [-0.020656, 4.3e-05, 6.01525], [-0.000198, 4.3e-05, 13.978286], [2.816979, 2.824543, 5.990583], [2.824698, 2.824543, 13.978286], [2.908616, 2.824543, 21.95802], [-0.124862, 0.0, -0.082871], [0.0, 0.0, 7.987592], [-0.094406, 0.0, 15.972082], [2.8245, 2.8245, 7.987592], [2.725733, 2.8245, 15.97222], [0.104158, 0.0, 3.963449], [0.0, 0.0, 11.981388], [0.122011, 0.0, 19.952791], [2.915362, 2.8245, 4.032123], [2.8245, 2.8245, 11.981388], [2.955755, 2.8245, 19.943754], [2.817267, 5.648991, 2.004841], [2.824537, -9e-06, 9.98449], [2.835176, -9e-06, 17.985701], [0.002453, 2.824491, 2.011432], [-3.7e-05, 2.824491, 9.98449], [0.009825, 2.824491, 17.961249], [2.83956, 9e-06, 6.004733], [2.824463, 9e-06, 13.978286], [0.014725, 2.824509, 6.006419], [3.7e-05, 2.824509, 13.978286], [0.031304, 2.824509, 21.861534], [1.430913, 1.403749, 23.774103], [1.411675, 1.412241, 31.365564], [1.420302, 1.413411, 39.079309], [4.269771, 1.433992, 24.081305], [4.235694, 1.412973, 31.882038], [4.243375, 1.412408, 39.610593], [4.270753, 1.402773, 0.105631], [1.430172, 4.24451, 23.774062], [1.410934, 4.235978, 31.365522], [1.419561, 4.234768, 39.079267], [4.26903, 4.21573, 24.081265], [4.234953, 4.236709, 31.881997], [4.242634, 4.237234, 39.610552], [4.270012, 4.246959, 0.10559], [0.339355, 5.648519, 25.853339], [0.375699, 5.648499, 33.554588], [0.386262, 5.648479, 41.268495], [2.506759, 2.82439, 25.854408], [2.446645, 2.82437, 33.555908], [2.437558, 2.82435, 41.268232], [1.403096, 1.414317, 28.035561], [1.408867, 1.409935, 35.745694], [1.417071, 1.410246, 43.448481], [4.230921, 1.408804, 27.516408], [4.23721, 1.410313, 35.228074], [4.241666, 1.413065, 42.943044], [1.402698, 4.234275, 28.035677], [1.408469, 4.238617, 35.74581], [1.416673, 4.238266, 43.448597], [4.230523, 4.240545, 27.516524], [4.236812, 4.238996, 35.22819], [4.241268, 4.236204, 42.94316], [5.478083, 0.000471, 21.954658], [5.274694, 0.000451, 29.703707], [5.26998, 0.000431, 37.419294], [5.351837, 0.000411, 45.137959], [3.213325, 2.82458, 29.700065], [3.199034, 2.82456, 37.417974], [3.136884, 2.82454, 45.112618], [0.036139, -5e-06, 23.905333], [-0.001186, -2.5e-05, 31.62378], [-0.088091, -4.5e-05, 39.36513], [2.837959, 2.824495, 23.908462], [2.823314, 2.824475, 31.62378], [2.7369, 2.824455, 39.323036], [2.774313, 2.8245, -0.058748], [-0.163983, -1.5e-05, 27.748218], [-0.001661, -3.5e-05, 35.486942], [0.15613, -5.5e-05, 43.230287], [2.663282, 2.824485, 27.805514], [2.822839, 2.824465, 35.486942], [2.970201, 2.824445, 43.151595], [2.770342, 0.000156, 25.830392], [2.861546, 0.000136, 33.55856], [2.873587, 0.000116, 41.270192], [5.549209, 2.82479, 25.88223], [5.605962, 2.82477, 33.560158], [5.648692, 2.82475, 41.268795], [2.928679, 5.648835, 21.683529], [2.727635, 5.648815, 29.711368], [2.784133, 5.648795, 37.415324], [2.842113, 5.648775, 45.157417], [-0.032492, 2.824181, 29.723476], [0.039717, 2.824161, 37.413726], [0.039547, 2.824141, 45.164543]]}}, "run_times": ["r²SCAN relaxation of a strained layer in the DFT code, 4 runs (20 atoms): 22 to 100 s each on 16 vCPUs (AMD EPYC, Intel Xeon).", "r²SCAN bands and permittivity of a strained layer in the DFT code, 2 runs (20 atoms): 106 to 179 s each on 16 vCPUs (Intel Xeon).", "r²SCAN, HSE06, dielectric-dependent hybrid and spin–orbit levels of a strained layer in the DFT code, 2 runs (20 atoms): 122 to 233 s each on 16 vCPUs (AMD EPYC, Intel Xeon).", "r²SCAN relaxation of the superlattice (120 atoms): 417 s on 16 vCPUs (Intel Xeon)."]}